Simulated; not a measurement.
{"formula": "LiRhZnSn", "space_group": "F-43m", "property": "plasma frequency and Fermi velocity", "method": {"name": "r²SCAN", "program": "The DFT code and BoltzTraP2 26.3.1", "known_error": "In our tests on 28 metals, its plasma frequencies missed the measured ones by 13% in the median and were mostly too high, most of all in the magnets Fe and FeSn, at 1.7 and 2.6 times the measured."}, "notes": ["BoltzTraP2 interpolated the bands from 120 irreducible k-points. The sums over the Fermi surface are at 300 K, without spin–orbit coupling. The plasma frequency is Drude's, unscreened. All electrons are taken to have one mean free path λ, which isn't calculated. Correlations that make electrons heavier are left out."], "structure": {"cell": {"a": 6.233}, "sites": [["Li", "4a", 0, 0, 0], ["Rh", "4b", 0.5, 0.5, 0.5], ["Zn", "4c", 0.25, 0.25, 0.25], ["Sn", "4d", 0.75, 0.75, 0.75]], "relaxed_in": "r²SCAN", "starting_structure": "a calculated one from the Open Quantum Materials Database"}, "values": {"plasma_frequency_eV": 7.31, "rms_fermi_velocity_1e5_m_per_s": 9.43, "resistivity_times_mean_free_path_1e-16_ohm_m2": 8.82}, "ground_state": {"method": "r²SCAN", "program": "dft", "energy_above_hull_meV_per_atom": 12, "magnetic_order": "none"}, "notes_on_the_results": {"notes": ["On their own k-mesh, these sums have 0.35 states per eV and atom at the Fermi level."]}, "run_times": {"this_property": ["r²SCAN single point with band energies, 3 runs (4 atoms, 9×9×9 k-mesh): from 4 s (bands at 56 k-points) to 18 s (bands at 320 k-points) on 4 vCPUs (Intel Xeon), summing to 27 s.", "BoltzTraP2, band interpolation and Boltzmann transport, 2 runs (4 atoms, 3 bands): 7 s (120 irreducible k-points) and 8 s (56 irreducible k-points) on 4 vCPUs (Intel Xeon).", "Together these used 2.8 vCPU-minutes."]}}